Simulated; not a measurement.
{"formula": "C20H26N10O14", "space_group": "P-1", "property": "refractive index and optical absorption", "method": {"name": "r²SCAN+rVV10 by independent particles, moved to HSE06's gap, without excitons, local fields, phonons or spin–orbit coupling", "program": "dft", "known_error": "In our tests on three crystals of molecules or rare-gas atoms the refractive index was 6 to 9% too high, partly because their relaxed cells are denser than the measured ones."}, "notes": ["Local fields, which are strong in a molecule or a molecular ion, would lower the index most along its bonds, and can halve the birefringence, though they hardly changed a carbonate's.", "The onsets rest on HSE06's gap, which is too narrow in such crystals, and leave out excitons, which lower a real edge and so take back much of that error, or reverse it. In our two tests, that gap lay 0.3 and 0.4 eV above the measured edge of absorption.", "Coordinates of k are in the reciprocal axes of the conventional cell.", "The remaining notes are on the crystal's structure and ground state.", "In a crystal of molecules, the gap in r²SCAN+rVV10 was typically 35 to 45% narrower than by G₀W₀ in our tests."], "structure": {"cell": {"a": 7.324, "b": 8.061, "c": 11.138, "alpha": 99.53, "beta": 96.99, "gamma": 108.53}, "sites": [["C", "2i", 0.0385, 0.3356, 0.4632], ["C", "2i", 0.148, 0.4694, 0.8618], ["C", "2i", 0.149, 0.3058, 0.9009], ["C", "2i", 0.1989, 0.5165, 0.4866], ["C", "2i", 0.2272, 0.2996, 0.0177], ["C", "2i", 0.2537, 0.6292, 0.9583], ["C", "2i", 0.3226, 0.4604, 0.1043], ["C", "2i", 0.3353, 0.6241, 0.0749], ["C", "2i", 0.3377, 0.0604, 0.4851], ["C", "2i", 0.397, 0.9666, 0.3751], ["H", "2i", 0.0342, 0.2831, 0.5475], ["H", "2i", 0.0614, 0.2413, 0.3893], ["H", "2i", 0.1583, 0.6156, 0.6622], ["H", "2i", 0.2111, 0.5654, 0.4015], ["H", "2i", 0.1798, 0.0307, 0.4676], ["H", "2i", 0.2636, 0.7834, 0.5875], ["H", "2i", 0.2207, 0.1725, 0.0402], ["H", "2i", 0.3384, 0.5073, 0.5256], ["H", "2i", 0.3138, 0.8218, 0.3547], ["H", "2i", 0.349, 0.0622, 0.6685], ["H", "2i", 0.3643, 0.018, 0.2934], ["H", "2i", 0.4111, 0.7481, 0.1422], ["H", "2i", 0.4099, 0.206, 0.4986], ["O", "2i", 0.0108, 0.9998, 0.1525], ["O", "2i", 0.057, 0.4696, 0.76], ["O", "2i", 0.0874, 0.1364, 0.7029], ["O", "2i", 0.2777, 0.8279, 0.8286], ["O", "2i", 0.3061, 0.9281, 0.0253], ["O", "2i", 0.404, 0.3134, 0.251], ["O", "2i", 0.51, 0.6041, 0.2963], ["N", "2i", 0.0675, 0.136, 0.8113], ["N", "2i", 0.1563, 0.6503, 0.5767], ["N", "2i", 0.2792, 0.8064, 0.9353], ["N", "2i", 0.3914, 0.998, 0.5965], ["N", "2i", 0.4172, 0.4585, 0.2244]], "relaxed_in": "r²SCAN+rVV10", "starting_structure": "a measured one from the Crystallography Open Database"}, "values": {"refractive_index_at_long_wavelengths": 1.87, "electronic_permittivity": 3.48, "refractive_index_at_589_nm": 1.99, "refractive_index_at_589_nm_by_polarisation": {"at 15° from a": 1.59, "nearly perpendicular to the ac plane": 2.07, "at 22° from c": 2.25}, "birefringence_at_long_wavelengths": 0.501, "birefringence_at_589_nm": 0.659, "abbe_number": 7.0, "onset_of_direct_absorption_at_1_per_μm_eV": 2.97, "onset_above_band_gap_eV": 0.02, "onset_of_direct_absorption_at_10_per_μm_eV": 3.03, "direct_absorption_at_589_nm_per_μm": 0, "efficiency_of_an_ideal_solar_cell_0.5_μm_thick_by_direct_absorption_percent": 5.0}, "ground_state": {"method": "r²SCAN+rVV10", "program": "dft", "energy_above_hull_meV_per_atom": 465, "magnetic_order": "none"}, "notes_on_the_results": {"notes": ["Every transition is moved up by 0.76 eV, which makes the least direct gap 2.95 eV, as in HSE06. That is also its band gap, to within 0.02 eV.", "The transition across r²SCAN+rVV10's least direct gap, at the zone-boundary point k = (0.5, 0, 0), is forbidden or nearly so: its Kane energy 2|p|²/m is under 0.01 eV. No transition at that point up to 3.0 eV higher has a mean Kane energy of 1 eV. But absorption is strong just above that gap, so the transition across the least direct gap doesn't describe the edge.", "Some polarisation reaches 1 per μm at 2.96 eV, and at 3.35 eV all of them do, a spread of 0.40 eV. The first polarisation lies at 9° from b and the last at 23° from a, 87° apart.", "Up to 10 eV, the mean ε₂, smoothed by 0.1 eV, has peaks of 4.6 at 3.6 eV, 3.0 at 5.6 eV, 1.5 at 6.2 eV and 1.3 at 8.0 eV.", "Sunlight (AM1.5G) offers 2.2 mA/cm² above the band gap of 2.94 eV, of which a film 500 nm thick on a mirror, with no reflection at its front, absorbs 2.1. With only the radiative loss of a perfect absorber with that gap, a film's efficiency would be 5.0%.", "The remaining notes are on the crystal's structure and ground state.", "Its volume ends 7% smaller than in the measured structure from which it began. The calculation leaves out thermal and zero-point expansion."]}, "run_times": {"this_property": ["HSE06 single point with band energies (70 atoms, 18 k-points, bands at 6 k-points): 69 s on 32 vCPUs (Intel Xeon).", "r²SCAN+rVV10 single point with independent-particle optics (70 atoms, 36 k-points, 276 bands, k·p interpolation between the k-points): 77 s on 16 vCPUs (Intel Xeon).", "r²SCAN+rVV10 single point with independent-particle optics (70 atoms, 36 k-points, 1 k-point for the optics, 88 empty bands): 53 s on 16 vCPUs (Intel Xeon).", "Together these used 71 vCPU-minutes."]}}